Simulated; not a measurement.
{"formula": "NiCoSe2", "space_group": "P-4m2", "property": "electric field gradients and quadrupole couplings", "method": {"name": "r²SCAN+rVV10", "program": "dft", "known_error": "In our tests on 74 crystals, none a known magnet or with a U, 83 quadrupole couplings lay typically 10% from the measured ones, but small ones can be far off, and in four salts with nearly degenerate d orbitals Fe's Mössbauer splittings were mostly 1.6 to 3 times too large."}, "notes": ["The gradients are those of the magnetic state, whose order, uneven filling of the orbitals or slight distortion can give a site a gradient or an asymmetry that the structure's symmetry forbids.", "The remaining notes are on the crystal's structure and ground state.", "Without a U, r²SCAN+rVV10 can turn an insulating sulfide or selenide with moments into a metal, as r²SCAN did GaV₄S₈ in our tests, though most such metals had no gap in HSE06 either.", "r²SCAN+rVV10 can give a metal moments that are too large, or that the real one lacks, and can choose the wrong order."], "caution": "Some of these results are doubtful; see the notes after them.", "structure": {"cell": {"a": 3.699, "c": 5.36}, "sites": [["Ni", "1a", 0, 0, 0], ["Co", "1b", 0.5, 0.5, 0], ["Se", "2g", 0, 0.5, 0.2656]], "relaxed_in": "r²SCAN+rVV10", "starting_structure": "a calculated one from the Alexandria database"}, "values": {"sites": null}, "ground_state": {"method": "r²SCAN+rVV10", "program": "dft", "energy_above_hull_meV_per_atom": 88, "magnetic_order": "ferrimagnetic"}, "notes_on_the_results": {"notes": ["The gradients are for atoms at rest. Vzz is the tensor's principal value of largest size, in 10²¹ V/m², and η its asymmetry. C_Q is the size of eQVzz/h, for ⁵⁹Co, which has spin 7/2 and Q = +420 mb (Stone, IAEA, INDC(NDS)-0833, 2021). None is given as a value, since a gradient at Co didn't settle.", "The gradient at Co didn't settle, since its Vzz of about −0.32 changes by 0.52 on a coarser mesh of k-points.", "Vzz at other sites: Ni +1.08, Se −4.37.", "At another element's site that isn't called unsure, a coarser mesh of k-points may change the gradient by up to a quarter, or by 0.04 × 10²¹ V/m² where it is small.", "The remaining notes are on the crystal's structure and ground state.", "Another structure of this formula, one from the Materials Project in space group P-3m1, lies 18 meV per atom below the crystal."]}, "run_times": {"this_property": ["r²SCAN+rVV10 single point with electric field gradients (16 atoms, 700 k-points, spin-polarised): 3.3 min on 16 vCPUs (AMD EPYC).", "r²SCAN+rVV10 single point with electric field gradients (16 atoms, 300 k-points, spin-polarised): 8.7 min on 32 vCPUs (Intel Xeon).", "Together these used 5.5 vCPU-hours."]}}